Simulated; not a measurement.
{"formula": "ZrIr", "space_group": "Pm-3m", "property": "relaxed structure and ground state", "method": {"name": "optB86b-vdW", "program": "VASP 6.6.1", "in_general": "The crystal is relaxed with density functional theory in VASP, a plane-wave PAW code, using optB86b-vdW, a nonlocal van der Waals functional, with spin. DFT starts from a learned potential's guess (PET-MAD or PET-OMat) where that lies near the starting structure, and from the starting structure too where the guess goes far. A few collinear magnetic orders are tried wherever a moment survives, and the relaxation keeps the starting symmetry unless such an order lowers it. All this is at 0 K, for perfectly ordered crystals, without zero-point energy, spin–orbit coupling or a Hubbard U. VASP gives the energies, forces and stresses, and our own optimiser moves the atoms and the cell, with the stress corrected for the finite cutoff."}, "values": {"volume_Å3_per_atom": 17.74, "density_g_per_cm3": 13.26, "formation_energy_eV_per_atom": -0.808, "band_gap_eV": 0.0, "magnetic_order": "none"}, "structure": {"cell": {"a": 3.286}, "sites": [["Zr", "1a", 0, 0, 0], ["Ir", "1b", 0.5, 0.5, 0.5]], "relaxed_in": "optB86b-vdW", "starting_structure": "a calculated one from the Materials Project", "before_relaxation": {"space_group": "Pm-3m", "cell": {"a": 3.317}, "sites": [["Zr", "1a", 0, 0, 0], ["Ir", "1b", 0.5, 0.5, 0.5]]}}, "notes_on_the_results": {"notes": ["Relaxed ZrIr: space group Pm-3m, 2 atoms in the primitive cell, 17.74 Å³ per atom, 13.26 g/cm³", "Neighbours: Zr has 8 Ir at 2.85 Å and 6 Zr at 3.29 Å. Ir has 8 Zr at 2.85 Å and 6 Ir at 3.29 Å.", "Formation energy: −0.808 eV per atom, from hcp Zr (space group P6_3/mmc) and fcc Ir (space group Fm-3m).", "Magnetism: no moments. No lower state came from starting with parallel or opposed spins. The first, coarse run had moments, which died in the relaxation.", "Band gap (optB86b-vdW): none, so it is a metal. The density of states at the Fermi level, averaged over about 0.1 eV, is 0.92 per eV per atom."]}, "run_times": {"this_calculation": ["The learned potential PET-MAD, first guess at the structure, which DFT may not use (2 atoms): 11 s on 4 vCPUs (Intel Xeon).", "VASP, optB86b-vdW single point, 7 runs (light settings): from 14 s (2 atoms, 1,024 k-points) to 66 s (4 atoms, 512 k-points, spin-polarised) on 16 vCPUs, summing to 4.0 min.", "The learned potential PET-OMat, finite-difference Hessian to precondition DFT's relaxation, 3 runs (2 atoms): 9 to 11 s each on 4 vCPUs (AMD EPYC), summing to 31 s.", "VASP, optB86b-vdW relaxation, 3 runs (2 atoms, 3 steps): from 45 s (1,372 k-points, spin-polarised) to 73 s (3,456 k-points) on 16 vCPUs (Intel Xeon), summing to 3.0 min.", "VASP, optB86b-vdW single point with band energies (2 atoms, 1,372 k-points, bands at 118 k-points): 31 s on 16 vCPUs (Intel Xeon).", "Together these used 2.1 vCPU-hours."]}}